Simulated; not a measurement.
{"formula": "Hf2Mn12P7", "space_group": "P-6", "property": "relaxed structure and formation energy", "method": {"name": "r²SCAN", "program": "dft", "known_error": "On magnetic metals in our tests, it missed measured formation enthalpies by 0.08 eV per atom and volumes by 2% on average. Its competing phases and elements may have used any of our builds. Put on one zero, their energies agreed within 0.13 meV per atom in nine of ten, but about one magnetic run in fifty ended in another state."}, "notes": ["A learned potential took the relaxation's first steps, and DFT finished it. No distortion of lower symmetry was looked for, except any that an order of spins or orbitals brings, so the crystal may be unstable against one.", "The values with spin–orbit coupling rest on a further run, with no atom moved and the spins started along c. All the others leave it out.", "The hull is built from a list of measured and predicted phases of these elements, in the same method. Most of those were relaxed by a learned potential and then loosely by DFT, which in a few left the potential's cell as it was.", "In our tests the cohesive energies of 22 transition metals missed by 0.4 eV per atom on average, and a compound carries its elements' errors in proportion.", "The states at the Fermi level are averaged over about 0.1 eV.", "A label such as Hf1 counts that element's sites, in the structure's order.", "r²SCAN can give a metal moments that are too large, or that the real one lacks, and can choose the wrong order.", "r²SCAN's large moments on Mn made several metals' volumes over 5% too large in our tests."], "caution": "Some of these results are doubtful; see the notes after them.", "values": {"formation_energy_eV_per_atom": -0.696, "energy_above_hull_meV_per_atom": 13, "cohesive_energy_eV_per_atom": 4.28, "band_gap_eV": 0.0, "states_at_fermi_level_per_eV_per_atom": 0.53, "unenhanced_sommerfeld_coefficient_mJ_per_K2_per_mol_of_atoms": 1.24, "density_g_per_cm3": 7.59, "volume_Å3_per_atom": 12.84, "magnetic_order": "antiferromagnetic", "kind_of_order_is_decided_in_this_method": false, "net_moment_μB_per_formula_unit": 0.0, "formation_energy_with_spin_orbit_eV_per_atom": -0.696, "band_gap_with_spin_orbit_eV": 0.0, "states_at_fermi_level_with_spin_orbit_per_eV_per_atom": 0.53, "dimensions_of_bonding": 3, "is_polar": false, "nearest_neighbours_Å": {"Mn–P": 2.28, "Hf–P": 2.74}, "neighbours": {"Hf1": "6 P at 2.74 Å, 12 Mn (6 at 3.05, 3 at 3.15 and 3 at 3.24 Å) and 2 Hf at 3.52 Å [HfP₆ trigonal prism]", "Hf2": "6 P at 2.75 Å, 9 Mn (6 at 3.03 and 3 at 3.19 Å) and 2 Hf at 3.52 Å [HfP₆ trigonal prism]", "Mn1 and Mn3": "4 P at 2.28 to 2.37 Å, 5 Mn at 2.55 to 2.78 Å and 3 Hf at 3.03 to 3.24 Å [MnP₄ tetrahedron, angles 96 to 116°]", "Mn2": "4 P (1 at 2.30, 2 at 2.33 and 1 at 2.37 Å), 7 Mn at 2.55 to 2.76 Å and 1 Hf at 3.15 Å [MnP₄ tetrahedron, angles 98 to 117°]", "Mn4": "5 P (1 at 2.49, 2 at 2.55 and 2 at 2.56 Å) and 7 Mn (2 at 2.75, 2 at 2.76 and 3 at 2.78 Å)", "P1": "9 Mn (3 at 2.30 and 6 at 2.56 Å) [PMn₉ tricapped trigonal prism]", "P2": "7 Mn at 2.28 to 2.55 Å and 2 Hf at 2.75 Å", "P3": "7 Mn at 2.30 to 2.49 Å and 2 Hf at 2.74 Å"}, "lowest_mixture_of_other_formulas": [{"formula": "Mn2P", "space_group": "Pnma", "share_of_atoms": 0.714, "formation_energy_eV_per_atom": -0.553, "structure_is_by_analogy": true}, {"formula": "HfMnP", "space_group": "Pnma", "share_of_atoms": 0.286, "formation_energy_eV_per_atom": -1.044, "structure_is_from": "the Materials Project"}], "energy_above_that_mixture_meV_per_atom": -3}, "structure": {"cell": {"a": 9.4, "c": 3.524}, "sites": [["Hf", "1a", 0, 0, 0], ["Hf", "1d", "1/3", "2/3", 0.5], ["Mn", "3j", 0.0982, 0.3831, 0], ["Mn", "3j", 0.3855, 0.2197, 0], ["Mn", "3k", 0.0552, 0.7673, 0.5], ["Mn", "3k", 0.5325, 0.1071, 0.5], ["P", "1e", "2/3", "1/3", 0], ["P", "3j", 0.0895, 0.6217, 0], ["P", "3k", 0.2421, 0.0445, 0.5]], "relaxed_in": "r²SCAN", "before_relaxation": {"source": "a calculated one from the Alexandria database", "space_group": "P-6", "cell": {"a": 9.139, "c": 3.551}, "sites": [["Hf", "1a", 0, 0, 0], ["Hf", "1d", "1/3", "2/3", 0.5], ["Mn", "3j", 0.0947, 0.3842, 0], ["Mn", "3j", 0.3866, 0.2136, 0], ["Mn", "3k", 0.0618, 0.7723, 0.5], ["Mn", "3k", 0.5404, 0.1032, 0.5], ["P", "1e", "2/3", "1/3", 0], ["P", "3j", 0.0827, 0.6238, 0], ["P", "3k", 0.2535, 0.0524, 0.5]]}}, "notes_on_the_results": {"notes": ["A like structure relaxes to a lower minimum, which may have another magnetic order, so the kind of order isn't decided.", "Through its 6 P, each Hf shares faces with 2 Hf, edges with 12 Mn, and corners with 18 Mn. Through their 4 P, Mn1 and Mn3 each share edges with 3 Hf and 5 Mn, and corners with 2 Hf and 14 Mn (Mn–P–Mn 96 to 140°). Through its 4 P, Mn2 shares edges with 1 Hf and 7 Mn, and corners with 4 Hf and 12 Mn (Mn–P–Mn 98 to 140°). Through its 5 P, Mn4 shares edges with 1 Hf and 11 Mn, and corners with 4 Hf and 12 Mn (Mn–P–Mn 110 to 138°).", "The formation energy is relative to hcp Hf, antiferromagnetic δ-Mn (lower in r²SCAN than its usual form) and black P (measured enthalpies usually start from red P or else from white P, which lies higher).", "The crystal lies 13 meV per atom above another structure of this formula, one from Alexandria in space group P-6, which starts out like this one and relaxes to a lower minimum. That structure has a formation energy of −0.709 eV per atom and 12.9 Å³ per atom, and is listed with 21 atoms in its primitive cell. On its own mesh of k-points, that structure's gap is zero in r²SCAN (a full calculation may find another magnetic order, and a gap that differs by about 1 eV).", "The Mn₂P in the mixture lies 18 meV per atom below a measured form, which is in space group P-62m (COD 1539073).", "The magnetic order is undecided, since the lowest states are too close to rank with confidence.", "A non-collinear magnetic order, of which none was calculated, is likely to be lower.", "In its magnetic order, a distortion strains the crystal by up to 0.3% and shifts atoms by up to 0.10 Å, which is averaged out in the structure that is given."]}, "run_times": {"relaxation_and_ground_state": ["The learned potential PET-OMat, first guess at the structure, which DFT may not use (21 atoms): 8 s on 4 vCPUs (Intel Xeon).", "r²SCAN single point, 27 runs (spin-polarised): from 45 s (21 atoms, 176 k-points, light settings) to 8.6 min (21 atoms, 504 k-points) on 4 vCPUs, summing to 71 min.", "r²SCAN single point, 5 runs (spin-polarised): from 45 s (21 atoms, 300 k-points, light settings) to 6.3 min (42 atoms, 216 k-points, light settings) on 16 vCPUs, summing to 13 min.", "r²SCAN single point (42 atoms, 150 k-points, spin-polarised, light settings): 6 s on one H100 GPU.", "r²SCAN relaxation, 4 runs (21 atoms, 176 k-points, spin-polarised): from 1.7 min (8 steps) to 3.8 min (7 steps) on 4 vCPUs, summing to 11 min.", "r²SCAN relaxation, 2 runs (spin-polarised, 6 steps): 8 s (21 atoms, 176 k-points) and 9 s (42 atoms, 84 k-points) on one H100 GPU.", "r²SCAN relaxation (21 atoms, 176 k-points, spin-polarised, 6 steps): 61 s on 16 vCPUs (AMD EPYC).", "r²SCAN single point with band energies (42 atoms, 252 k-points, bands at 148 k-points, spin-polarised): 5.6 min on 16 vCPUs (AMD EPYC).", "r²SCAN single point with density of states (42 atoms, 36 k-points, 288-point k-mesh for the density of states, spin-polarised): 8 s on one H100 GPU.", "r²SCAN+SOC single point with density of states (42 atoms, 36 k-points, 288-point k-mesh for the density of states): 14 s on one H100 GPU.", "Together these used 11 vCPU-hours and 45 s of an H100."]}}